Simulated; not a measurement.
{"formula": "MgHgSe2", "space_group": "C2/m", "property": "spin–orbit splittings at the band edges", "method": {"name": "r²SCAN with spin–orbit coupling", "program": "dft", "known_error": "In our tests on 11 semiconductors with no atom heavier than tellurium, r²SCAN's split-off energies were typically 5% under the measured ones (in Carrier and Wei, arXiv:cond-mat/0403409), while its gaps are usually too narrow, and its spin splittings have had only one test against measurement (Sakano et al., arXiv:1205.3005)."}, "notes": ["The bands, and so the gap, were made self-consistent with spin–orbit coupling, with no atom moved.", "The crystal has an inversion, which with time reversal keeps every level twofold, so no band's spins are split.", "Coordinates of k are in the reciprocal axes of the conventional cell.", "The remaining notes are on the crystal's structure and ground state.", "Without spin–orbit coupling, a narrow gap in r²SCAN+rVV10 of a compound of Sb, Te, Hg or Tl can be too wide as well as too narrow."], "caution": "The crystal's structure or ground state is in some doubt; see the notes after the results.", "structure": {"cell": {"a": 7.319, "b": 3.928, "c": 6.783, "beta": 85.23}, "sites": [["Mg", "2a", 0, 0, 0], ["Hg", "2d", 0, 0.5, 0.5], ["Se", "4i", 0.32, 0, 0.2079]], "relaxed_in": "r²SCAN+rVV10", "starting_structure": "a calculated one from the Alexandria database"}, "values": {"r²SCAN_gap_without_the_coupling_eV": 1.19, "r²SCAN_gap_with_the_coupling_eV": 1.14, "valence_top_at": "zone-boundary point k = (0, 0, 0.5)", "conduction_bottom_at": "near k = (0.9, 0, −0.41)", "valence_spin_splitting_meV": 0, "valence_spin_splitting_coefficient_α_eV_Å": 0, "conduction_spin_splitting_meV": 0, "conduction_spin_splitting_coefficient_α_eV_Å": 0}, "ground_state": {"method": "r²SCAN+rVV10", "program": "dft", "energy_above_hull_meV_per_atom": 75, "magnetic_order": "none"}, "notes_on_the_results": {"notes": ["Without the coupling, neither edge is a threefold level that lies clear of the other bands, so no split-off energy is given.", "The remaining notes are on the crystal's structure and ground state.", "The crystal's relaxation moved far from the starting structure.", "Another structure of this formula, one from Alexandria in space group Pmn2_1, lies 40 meV per atom below the crystal."]}, "run_times": {"this_property": ["r²SCAN single point, 2 runs (4 atoms): 6 s (96 k-points) and 10 s (400 k-points) on 4 vCPUs (AMD EPYC).", "r²SCAN single point with band energies, 3 runs (4 atoms, 96 k-points): from 7 s (bands at 52 k-points) to 11 s (bands at 185 k-points) on 4 vCPUs (AMD EPYC), summing to 27 s.", "r²SCAN+SOC single point with band energies (4 atoms, 96 k-points, with a search for the band edges over many further k-points): 7 s on 16 vCPUs (AMD EPYC).", "Together these used 4.7 vCPU-minutes."]}}